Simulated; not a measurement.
{"formula": "EuInCl3", "space_group": "Cmcm", "property": "electric field gradients and quadrupole couplings", "method": {"name": "r²SCAN+rVV10", "program": "dft", "known_error": "In our tests on 74 crystals, none a known magnet or with a U, 83 quadrupole couplings lay typically 10% from the measured ones, but small ones can be far off, and in four salts with nearly degenerate d orbitals Fe's Mössbauer splittings were mostly 1.6 to 3 times too large."}, "notes": ["The gradients are for atoms at rest. Vzz is the tensor's principal value of largest size. A coupling is the size of eQVzz/h, for the isotope's tabulated quadrupole moment Q (Stone, IAEA, INDC(NDS)-0833, 2021). A site's number counts its element's sites in the structure's order.", "Spin–orbit coupling is left out, which can move the gradients at and beside Eu and In. In our tests it moved some heavy elements' by next to nothing, and Bi's in Bi₂Se₃ by over half.", "We haven't compared a gradient at Eu with measurement, so the known error doesn't cover it.", "The gradients are those of the magnetic state, whose order, uneven filling of the orbitals or slight distortion can give a site a gradient or an asymmetry that the structure's symmetry forbids. Where it makes a site's atoms differ, the largest is given. An NQR line leaves out the hyperfine field of that order, which would split it.", "The remaining notes are on the crystal's structure and ground state.", "r²SCAN can make the volume of a compound of divalent Eu 5% too small.", "r²SCAN puts europium's filled 4f states too high, so the real gap may be much wider than r²SCAN's.", "r²SCAN+rVV10 can choose the wrong magnetic order, or give one to a crystal that really has none."], "caution": "The crystal's structure or ground state is in some doubt; see the notes after the results.", "structure": {"cell": {"a": 4.254, "b": 13.158, "c": 10.542}, "sites": [["Eu", "4a", 0, 0, 0], ["In", "4c", 0, 0.2536, 0.25], ["Cl", "4c", 0, 0.9213, 0.25], ["Cl", "8f", 0, 0.3604, 0.5469]], "relaxed_in": "r²SCAN+rVV10", "starting_structure": "a calculated one from the Open Quantum Materials Database"}, "values": {"sites": {"Eu": {"Vzz_1e21_V_per_m2": 6.46, "asymmetry": 0.4, "isotope": "151Eu", "quadrupole_coupling_size_MHz": 141, "highest_NQR_line_MHz": 41.1}, "In": {"Vzz_1e21_V_per_m2": 1.61, "asymmetry": 0.39, "isotope": "115In", "quadrupole_coupling_size_MHz": 30.1, "highest_NQR_line_MHz": 4.95}, "Cl1": {"Vzz_1e21_V_per_m2": 0.87, "asymmetry": 0.53, "Vzz_axis": "along b", "isotope": "35Cl", "quadrupole_coupling_size_MHz": 1.73, "highest_NQR_line_MHz": 0.903}, "Cl2": {"Vzz_1e21_V_per_m2": -1.62, "asymmetry": 0.29, "Vzz_axis": "at 66° to its shortest bond (to Eu)", "isotope": "35Cl", "quadrupole_coupling_size_MHz": 3.2, "highest_NQR_line_MHz": 1.62}}}, "ground_state": {"method": "r²SCAN+rVV10", "program": "dft", "energy_above_hull_meV_per_atom": 84, "magnetic_order": "ferromagnetic", "kind_of_order_is_decided_in_this_method": false}, "notes_on_the_results": {"notes": ["By Löwdin's projections, Cl1's p orbital along the axis of Vzz holds 1.80 electrons, and the two across it 1.81 each on average; Cl2's p orbital along the axis of Vzz holds 1.84 electrons, and the two across it 1.80 each on average. These counts move charge from anions to cations, so they compare only between sites with like neighbours, and to about 0.03 electron. In our tests an imbalance of under 0.2 electron followed the gradient poorly.", "The remaining notes are on the crystal's structure and ground state.", "The magnetic order is undecided, since the lowest states are too close to rank with confidence.", "The gap depends on the order: in r²SCAN+rVV10 and on the same k-points, another state, with opposed spins and no net moment, has a gap that is 0.08 eV wider."]}, "run_times": {"this_property": ["r²SCAN+rVV10 single point with electric field gradients (10 atoms, 160 k-points, spin-polarised): 31 s on 16 vCPUs (AMD EPYC).", "r²SCAN+rVV10 single point (10 atoms, 160 k-points, spin-polarised): 36 s on 16 vCPUs (Intel Xeon).", "Together these used 18 vCPU-minutes."]}}